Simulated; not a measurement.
{"material": "amorphous Al₆₂Mg₁₇La₁₅Si₆ oxide", "family": "silicate, aluminate and oxynitride glasses", "design": {"Al": 62, "Mg": 17, "Sr": 0, "La": 15, "Y": 0, "Sc": 0, "Ta": 0, "Ti": 0, "nitrogen": 0}, "nominal_atomic_percent": {"Al": 25.36, "Mg": 6.95, "La": 6.13, "Si": 2.45, "O": 59.1}, "method": "A learned potential (a NEP fitted to r²SCAN) cooled 16 melts of about 400 atoms from 3328 K at 7 K/ps in LAMMPS. Anions were kept from pairing in the melts, and any percentage of N in the name is of the anions. The densities and neighbours are the potential's, at 300 K, over the 16 that stayed amorphous. The mean coordination counts the anions around a cation, which lie within 2.4 Å of Al, 3.2 Å of La, 2.7 Å of Mg and 2.1 Å of Si. The neighbours are counted in the same way. The rest are means over small cells, which the potential quenched faster. r²SCAN in the DFT code relaxed the atoms without spin, in a cell whose volume the potential had set, and HSE06 was run on the result. A gap lies between a cell's highest filled and lowest empty levels at Γ, so tail and defect states count. The formation energy is from the elements' crystals and O₂ and N₂ molecules, with no correction. The quench is many orders of magnitude faster than any real melt's, and the glass has no hydrogen or pores, so a deposited film may be denser or lighter. This composition may crystallise or unmix when it is really melted.", "check_against_measurements": {"summary": "This method's density was compared with 56 measurements on bulk silicate, aluminate and oxynitride glasses, of which 23 were new after the potential's last refit. It was 4% low on average and 11% low at worst, in the only glass with Ta, and a change between two glasses was off by 3.7% (root mean square). Only one glass had Ti, and every one with nitrogen also had Mg, Sr, Sc, Y or La. The number density is the same quantity over the known mean mass, so it has the same errors. No deposited film was compared, and nor was any gap, formation energy or coordination number.", "properties": {"density": {"bar": "met", "least_change_taken_as_resolved": "8%"}, "number density": {"bar": "met", "least_change_taken_as_resolved": "8%"}}}, "density_g_per_cm3": {"mean": 3.542, "standard_error": 0.011}, "atoms_per_nm3": {"mean": 78.403, "standard_error": 0.267}, "mean_coordination": {"mean": 4.766, "standard_error": 0.015}, "formation_energy_ev_per_atom": {"mean": -3.176, "standard_error": 0.002}, "r2scan_gap_ev": {"mean": 4.085, "standard_error": 0.064}, "hse06_gap_ev": {"mean": 5.179, "standard_error": 0.074}, "each_glass_density_g_per_cm3": [3.62, 3.534, 3.506, 3.484, 3.604, 3.538, 3.479, 3.59, 3.484, 3.564, 3.57, 3.5, 3.58, 3.503, 3.551, 3.559], "neighbours": {"Al": {"O": {"number": 4.225, "distance_angstrom": 1.799}}, "La": {"O": {"number": 7.193, "distance_angstrom": 2.584}}, "Mg": {"O": {"number": 4.863, "distance_angstrom": 2.09}}, "Si": {"O": {"number": 4.006, "distance_angstrom": 1.637}}}, "small_cells": {"asked": 6, "relaxed": 6, "with_hse06": 6, "whose_relaxation_ended_early": 0, "with_crystalline_order": 0}, "run_times": ["a learned potential's quench at 7 K/ps in LAMMPS, 4 melts to a run, 4 runs (399 to 401 atoms): 4,448 to 5,209 s each on 4 vCPUs (AMD EPYC).", "a learned potential's quench of 6 small cells in LAMMPS (83 atoms): 197 s on 4 vCPUs (AMD EPYC).", "r²SCAN relaxation, 6 runs (81 to 83 atoms): 19 to 44 s each on 16 vCPUs (AMD EPYC, Intel Xeon).", "r²SCAN single point, 6 runs (81 to 83 atoms): 6 to 12 s each on 16 vCPUs (AMD EPYC, Intel Xeon).", "HSE06 single point, 6 runs (81 to 83 atoms): 13 to 32 s each on 16 vCPUs (AMD EPYC, Intel Xeon)."]}